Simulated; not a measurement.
{"formula": "Cs2Ag2SrBr6", "space_group": "C2/m", "property": "effective masses", "method": {"name": "r²SCAN+rVV10 without spin–orbit coupling or phonons, as the bare bands' conductivity masses, averaged over each edge's carriers at 300 K", "program": "The DFT code and BoltzTraP2 26.3.1", "known_error": "In our tests against HSE06 with spin–orbit coupling, r²SCAN's mean masses were 8% off for the electrons of 12 semiconductors and 13% off for the holes of nine, which were mostly too light."}, "notes": ["A carrier's mass is the harmonic mean over directions.", "The distance to the next band is the least at one k-point, among the states within 0.1 eV of the edge.", "Coordinates of k are in the reciprocal axes of the conventional cell.", "The remaining notes are on the crystal's structure and ground state.", "r²SCAN+rVV10 puts Cu's and Ag's filled d levels too high, so such a compound's gap is typically 1 to 2 eV too narrow, and can close."], "values": {"electron_mass_mₑ": 0.4, "electron_masses_by_direction_mₑ": {"at 7° from the normal to the ab plane": 0.49, "across that direction": 0.37}, "electron_density_of_states_mass_mₑ": 0.4, "effective_density_of_conduction_states_at_300_K_per_cm3": 6.3e+18, "conduction_bottom_at": "Γ", "distance_to_the_next_conduction_band_eV": 1.39, "hole_mass_mₑ": 1.4, "hole_masses_by_direction_mₑ": {"along b": 0.81, "at 3° from [10−1]": 1.4, "at 23° from the normal to the ab plane": 6.5}, "hole_density_of_states_mass_mₑ": 1.7, "effective_density_of_valence_states_at_300_K_per_cm3": 5.7e+19, "valence_top_at": "zone-boundary point k = (0, 0, 0.5)", "distance_to_the_next_valence_band_eV": 0.09}, "structure": {"cell": {"a": 14.897, "b": 7.906, "c": 7.883, "beta": 119.3}, "sites": [["Cs", "4i", 0.243, 0, 0.7044], ["Ag", "4i", 0.4258, 0, 0.302], ["Sr", "2a", 0, 0, 0], ["Br", "4i", 0.2294, 0, 0.1523], ["Br", "8j", 0.0513, 0.2559, 0.315]], "relaxed_in": "r²SCAN+rVV10", "starting_structure": "a calculated one from the Alexandria database"}, "ground_state": {"method": "r²SCAN+rVV10", "program": "dft", "energy_above_hull_meV_per_atom": 65, "magnetic_order": "none"}, "run_times": {"this_property": ["r²SCAN+rVV10 single point with band energies, 6 runs (11 atoms, 24 k-points): from 10 s (bands at 49 k-points) to 35 s (bands at 256 k-points) on 16 vCPUs, summing to 2.1 min.", "BoltzTraP2, band interpolation and Boltzmann transport (11 atoms, 3 bands, 563 irreducible k-points): 16 s on 4 vCPUs (AMD EPYC).", "Together these used 35 vCPU-minutes."]}}